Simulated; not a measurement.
{"formula": "TaV5Ru6", "space_group": "Cmmm", "property": "relaxed structure and formation energy", "method": {"name": "r²SCAN", "program": "dft", "known_error": "On magnetic metals in our tests, it missed measured formation enthalpies by 0.08 eV per atom and volumes by 2% on average. Its competing phases and elements may have used any of our builds. Put on one zero, their energies agreed within 0.13 meV per atom in nine of ten, but about one magnetic run in fifty ended in another state."}, "notes": ["A learned potential took the relaxation's first steps, and DFT finished it. No distortion of lower symmetry was looked for, except any that an order of spins or orbitals brings, so the crystal may be unstable against one.", "The values with spin–orbit coupling rest on a further run, with no atom moved and the spins started along c. All the others leave it out.", "The hull is built from a list of measured and predicted phases of these elements, in the same method. Most of those were relaxed by a learned potential and then loosely by DFT, which in a few left the potential's cell as it was.", "In our tests the cohesive energies of 22 transition metals missed by 0.4 eV per atom on average, and a compound carries its elements' errors in proportion.", "The states at the Fermi level are averaged over about 0.1 eV.", "A label such as V1 counts that element's sites, in the structure's order.", "The formation energy is relative to bcc Ta, bcc V and hcp Ru.", "Our list of phases has no other structure of this formula, so none was compared.", "r²SCAN can give a metal moments that are too large, or that the real one lacks, and can choose the wrong order."], "values": {"formation_energy_eV_per_atom": -0.311, "energy_above_hull_meV_per_atom": 49, "cohesive_energy_eV_per_atom": 6.07, "band_gap_eV": 0.0, "states_at_fermi_level_per_eV_per_atom": 1.02, "unenhanced_sommerfeld_coefficient_mJ_per_K2_per_mol_of_atoms": 2.41, "density_g_per_cm3": 10.38, "volume_Å3_per_atom": 13.9, "magnetic_order": "ferromagnetic", "kind_of_order_is_decided_in_this_method": true, "net_moment_μB_per_formula_unit": 4.9, "formation_energy_with_spin_orbit_eV_per_atom": -0.312, "band_gap_with_spin_orbit_eV": 0.0, "states_at_fermi_level_with_spin_orbit_per_eV_per_atom": 1.03, "dimensions_of_bonding": 3, "is_polar": false, "nearest_neighbours_Å": {"V–Ru": 2.59, "Ta–Ru": 2.65}, "neighbours": {"Ta": "8 Ru at 2.65 Å and 6 V (2 at 3.04 and 4 at 3.07 Å)", "V1": "8 Ru at 2.59 Å, 4 V at 3.03 Å and 2 Ta at 3.04 Å", "V2": "8 Ru (2 at 2.60, 4 at 2.66 and 2 at 2.71 Å), 4 V (2 at 2.92 and 2 at 3.04 Å) and 2 Ta at 3.07 Å", "V3": "8 Ru (6 at 2.59 and 2 at 2.60 Å) and 6 V (2 at 3.01, 2 at 3.03 and 2 at 3.04 Å)", "Ru1": "6 V (2 at 2.59, 2 at 2.60 and 2 at 2.71 Å), 2 Ta at 2.65 Å and 6 Ru (1 at 2.94, 4 at 3.02 and 1 at 3.15 Å)", "Ru2": "7 V (4 at 2.59, 1 at 2.60 and 2 at 2.66 Å), 1 Ta at 2.65 Å and 6 Ru at 2.94 to 3.15 Å"}, "lowest_mixture_of_other_formulas": [{"formula": "V5Ru3", "space_group": "Cmmm", "share_of_atoms": 0.5, "formation_energy_eV_per_atom": -0.367, "structure_is_from": "Alexandria"}, {"formula": "Ta2VRu5", "space_group": "Pbam", "share_of_atoms": 0.333, "formation_energy_eV_per_atom": -0.384, "structure_is_by_analogy": true}, {"formula": "V3Ru5", "space_group": "Pbam", "share_of_atoms": 0.167, "formation_energy_eV_per_atom": -0.29, "structure_is_by_analogy": true}], "energy_above_that_mixture_meV_per_atom": 49}, "structure": {"cell": {"a": 4.275, "b": 12.812, "c": 6.089}, "sites": [["Ta", "2a", 0, 0, 0], ["V", "2d", 0, 0, 0.5], ["V", "4i", 0, 0.3276, 0], ["V", "4j", 0, 0.3326, 0.5], ["Ru", "4l", 0, 0.5, 0.2585], ["Ru", "8n", 0, 0.1664, 0.2589]], "relaxed_in": "r²SCAN", "before_relaxation": {"source": "a calculated one from the Alexandria database", "space_group": "Cmmm", "cell": {"a": 4.291, "b": 12.857, "c": 6.154}, "sites": [["Ta", "2a", 0, 0, 0], ["V", "2d", 0, 0, 0.5], ["V", "4i", 0, 0.3269, 0], ["V", "4j", 0, 0.3332, 0.5], ["Ru", "4l", 0, 0.5, 0.2564], ["Ru", "8n", 0, 0.1673, 0.2597]]}}, "run_times": {"relaxation_and_ground_state": ["The learned potential PET-OMat, first guess at the structure, which DFT may not use (12 atoms): 6 s on 4 vCPUs (AMD EPYC).", "r²SCAN single point (12 atoms, 72 k-points, spin-polarised): 2.5 min on 4 vCPUs (AMD EPYC).", "r²SCAN single point, 6 runs (24 atoms, 96 k-points, spin-polarised, light settings): 50 s to 5.8 min each on 16 vCPUs (Intel Xeon), summing to 12 min.", "r²SCAN relaxation, 4 runs (spin-polarised): from 31 s (12 atoms, 540 k-points, 5 steps) to 2.9 min (24 atoms, 108 k-points, 8 steps) on 16 vCPUs (Intel Xeon), summing to 7.0 min.", "r²SCAN single point, 12 runs: from 18 s (12 atoms, 192 k-points, light settings) to 4.1 min (12 atoms, 192 k-points, spin-polarised, light settings) on 4 vCPUs, summing to 13 min.", "r²SCAN single point, 15 runs (spin-polarised): from 19 s to 2.7 min (both of those: 24 atoms, 96 k-points, light settings) on 16 vCPUs, summing to 14 min.", "r²SCAN single point with band energies (12 atoms, 540 k-points, bands at 238 k-points, spin-polarised): 45 s on 16 vCPUs (Intel Xeon).", "r²SCAN single point with density of states (12 atoms, 144 k-points, 1,152-point k-mesh for the density of states, spin-polarised): 26 s on 16 vCPUs (Intel Xeon).", "r²SCAN+SOC single point with density of states (12 atoms, 144 k-points, 1,152-point k-mesh for the density of states): 55 s on 16 vCPUs (AMD EPYC).", "Together these used 11 vCPU-hours."]}}